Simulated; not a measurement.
{"material": "amorphous SiO₂/largely crystalline HfO₂ with an oxide layer of 50% V and 50% Y, at 3.6×10¹⁴ cations/cm²", "family": "thinner and thicker dipole layers between amorphous silica and largely crystalline hafnia", "design": {"dopant": "V", "codopant": "Y", "share": 50, "cations": 4}, "added_cations_1e14_per_cm2": {"V": 1.81, "Y": 1.81}, "method": "Learned potentials made this structure. NEP89 quenched the two films, and PET-MAD relaxed them, and then, with every mass set to 25 u, melted the middle of the stack at 5000 K, held it at 3200 K for 4.5 ps, cooled it to 1400 K in 9 ps and then to 100 K, and relaxed it. r²SCAN at 500 eV (PAW, Γ point, dipole correction) then relaxed it for up to 12 steps, towards 0.12 eV/Å. Atoms tagged 0 stayed where the potentials put them, and those tagged 2 moved as one body. The undoped stacks' and crystalline oxides' values were calculated beforehand in the DFT code, with the same PAW files. A threshold shift is the vacuum step of a blank, which is the same stack with a layer of HfO₂, less this stack's. The blank's layer has as many cations as this one. What HSE06 adds to the blank is taken from a blank with eight. No cell was tested for whether bonds still join the silica to the hafnia.", "check_against_measurements": "At this dose the method failed its check. With La, Al and Y, mean shifts from the blank were 0.165 V off, where predicting no shift gives 0.166, though the three came out in the measured order. From the stack with no layer, which wasn't the check's zero, they were 0.05 V off. The measured values were interpolated or scaled from other doses, and the other elements and quantities are unchecked at this one. No measured shift was compared for V. Measured with Y alone, in other stacks: −0.14 V for 0.1 nm of its oxide, and −0.22 V for 0.7 nm (Zheng et al., IEEE Transactions on Electron Devices, 2022).", "limits": "There is no silicon channel, gate metal or fixed charge, and the layer was put at the interface by hand. The potentials have no explicit long-range electrostatics. PET-MAD's energies favour large dipoles more than r²SCAN's do, so it probably exaggerates differences between layers. The slab's free faces can set its gap. The melt's height is fixed by an assumed volume for each oxide, which the added thickness mostly repeats.", "note": "This is one small glass. Its step scatters from glass to glass by 0.6 to 1.2 V, depending on the layer, so only the mean of many is a prediction. A state's shares are as the DFT code divides it among the atoms, and another division would give other shares.", "zero_of_the_shifts": "The blank only adds HfO₂ to HfO₂, which should shift nothing, yet its vacuum step lies 0.21 ± 0.05 V from that of the stack with no layer, for an unknown cause. So the zero of these shifts is unsure by about that much, and those from the blank were mostly more negative than the measured ones. This layer's mean shift is negative from the blank and positive from the stack with no layer, so the calculation doesn't show which way it moves a threshold.", "threshold_shift_of_all_cells_V": {"mean": -0.202, "standard_error": 0.075, "cells": 128, "mean_from_the_stack_with_no_layer": 0.011}, "r2SCAN": {"vacuum_step_hafnia_less_silica_eV": -1.09, "slab_gap_eV": 2.073, "highest_filled_state_shares": {"O": 0.94, "Si": 0.0, "Hf": 0.04, "V": 0.01, "Y": 0.01}, "lowest_empty_state_shares": {"O": 0.23, "Si": 0.0, "Hf": 0.03, "V": 0.74, "Y": 0.0}, "threshold_shift_V": -0.775, "largest_force_left_eV_per_angstrom": 0.102, "dopants": {"V": {"effective_coordination_number": 4.06, "oxygen_bond_angstrom": 1.742, "share_of_its_oxygens_on_Si": 0.0, "share_of_its_oxygens_on_Hf": 0.62}, "Y": {"effective_coordination_number": 4.7, "oxygen_bond_angstrom": 2.249, "share_of_its_oxygens_on_Si": 0.3, "share_of_its_oxygens_on_Hf": 0.6}}, "Si_O_Si_bridges": 46, "oxygens_on_one_Si": 4, "O_O_bonds": 0}, "structure_from_the_learned_potentials": {"cell_angstrom": [10.5, 10.5, 28.0], "elements": "O Si O O Si Si O O O O O Si O Si O Si O O Si O O O O Si Si O Si O Si O Si O O O Si Si O O Si O O O Si O Si O Si Si Si O O O Si Si O O O Si O O O O O O O Si O O O O O O O O O Hf Hf O O O O O O O O Hf O O O O O O O Hf O O O O O O Hf Hf O O O O Hf O Hf Hf O O O Hf Hf O O O O Hf O O O Hf O Hf O O O Hf Hf Hf O Hf O Hf O Hf Hf Hf Hf O O Hf O O O V O O O V O Y O Y", "tags": "100000110010011000101101101111001010101110010001001100001110001000001010212211122222122112221212211112211111122111121221112122222222221111221111111111111111", "positions_angstrom": [[8.397, 9.466, 9.565], [5.124, 1.172, 6.169], [5.323, 3.706, 8.507], [8.865, 1.651, 5.872], [7.66, 2.62, 6.391], [10.136, 1.412, 6.842], [7.354, 1.49, 12.352], [3.543, 0.96, 10.089], [8.237, 4.099, 6.139], [4.528, 6.225, 8.513], [0.142, 8.671, 12.135], [8.641, 9.618, 7.999], [7.549, 8.554, 5.148], [3.341, 1.08, 12.979], [2.879, 2.419, 12.037], [0.167, 6.698, 8.533], [8.772, 8.165, 7.297], [3.753, 8.69, 8.974], [2.943, 10.074, 9.386], [9.89, 0.076, 7.721], [10.29, 4.239, 10.235], [4.85, 0.763, 12.53], [0.75, 8.021, 7.737], [9.751, 7.496, 11.49], [1.765, 9.008, 12.053], [2.434, 0.303, 8.033], [7.282, 8.714, 10.473], [8.166, 7.855, 11.512], [2.792, 2.414, 10.382], [3.248, 3.86, 9.753], [5.025, 7.752, 8.558], [9.002, 6.321, 5.329], [6.05, 1.8, 10.231], [10.246, 2.674, 7.871], [8.84, 2.001, 12.018], [6.013, 2.256, 8.704], [9.817, 1.174, 12.971], [3.163, 4.462, 7.11], [10.338, 2.739, 9.537], [0.86, 4.08, 12.806], [6.38, 9.817, 11.188], [3.552, 1.296, 5.789], [1.809, 5.321, 6.808], [2.257, 10.382, 12.838], [9.44, 5.14, 6.357], [1.423, 5.681, 8.361], [2.34, 0.419, 6.423], [10.164, 4.52, 11.84], [8.935, 7.883, 5.688], [7.305, 10.165, 7.275], [1.94, 9.423, 10.469], [8.916, 3.613, 12.429], [4.047, 4.688, 8.502], [1.264, 8.144, 6.188], [5.156, 1.198, 7.807], [0.493, 4.634, 6.087], [6.262, 7.811, 9.605], [6.115, 0.857, 11.555], [9.22, 1.917, 10.413], [9.471, 5.82, 7.835], [0.996, 1.225, 6.017], [10.416, 8.448, 5.284], [9.855, 6.056, 12.254], [2.024, 6.709, 5.941], [6.22, 2.295, 5.679], [6.49, 9.203, 6.226], [7.465, 2.416, 7.995], [5.609, 8.139, 7.082], [10.257, 7.179, 9.986], [2.268, 9.375, 5.901], [1.275, 2.132, 9.924], [5.518, 10.246, 5.492], [4.437, 5.065, 22.803], [5.878, 6.825, 17.078], [6.922, 10.314, 21.035], [8.396, 3.314, 22.422], [9.854, 6.919, 18.647], [8.946, 8.452, 17.55], [0.099, 3.631, 17.168], [1.672, 3.311, 21.036], [4.439, 8.563, 22.799], [6.919, 3.315, 21.039], [9.644, 3.323, 20.835], [4.44, 1.564, 22.8], [3.92, 8.648, 17.459], [5.807, 5.065, 21.329], [4.397, 10.316, 20.842], [2.757, 3.344, 17.063], [8.442, 5.455, 18.383], [1.672, 6.811, 21.038], [1.997, 1.559, 22.85], [9.692, 1.566, 22.788], [3.276, 1.763, 14.42], [0.558, 5.061, 21.321], [2.968, 1.182, 18.352], [7.251, 8.565, 22.85], [1.996, 5.059, 22.851], [0.698, 2.248, 15.19], [0.342, 8.622, 19.264], [5.495, 1.534, 19.132], [6.879, 1.479, 17.183], [0.561, 8.56, 21.319], [4.393, 6.816, 20.844], [5.606, 5.017, 19.079], [5.413, 8.512, 19.312], [0.476, 6.652, 17.123], [4.18, 3.232, 18.597], [0.246, 0.213, 16.843], [9.847, 0.734, 14.909], [0.562, 1.56, 21.318], [7.252, 1.563, 22.849], [7.065, 8.691, 15.611], [8.177, 1.335, 15.664], [9.782, 10.252, 18.59], [2.362, 3.549, 14.057], [1.997, 8.562, 22.85], [2.498, 7.768, 12.722], [6.921, 6.814, 21.04], [1.674, 10.312, 21.033], [1.785, 5.174, 17.395], [0.17, 1.698, 19.025], [7.746, 3.062, 18.146], [9.69, 5.066, 22.795], [9.472, 3.63, 18.807], [9.692, 8.563, 22.79], [8.398, 6.812, 22.423], [4.392, 3.319, 20.844], [9.644, 6.815, 20.834], [7.25, 5.064, 22.853], [3.142, 3.31, 22.428], [8.398, 10.312, 22.42], [5.809, 1.563, 21.328], [9.647, 10.315, 20.834], [3.144, 10.31, 22.426], [4.608, 8.265, 14.947], [6.835, 4.807, 17.252], [1.475, 5.031, 15.248], [4.404, 6.692, 18.587], [3.144, 6.81, 22.428], [5.81, 8.564, 21.328], [4.442, 10.276, 18.692], [0.406, 5.132, 19.235], [3.722, 4.854, 13.818], [1.339, 1.899, 17.22], [9.664, 9.21, 14.847], [3.309, 6.316, 16.83], [7.801, 4.313, 15.684], [8.693, 8.192, 15.789], [3.116, 5.035, 18.98], [5.582, 10.365, 16.959], [5.494, 3.21, 17.071], [5.37, 8.497, 16.358], [8.942, 6.648, 15.265], [2.995, 6.663, 14.536], [8.002, 0.404, 18.386], [9.776, 4.506, 15.025]]}, "structure_after_r2SCAN": {"cell_angstrom": [10.5, 10.5, 28.0], "elements": "O Si O O Si Si O O O O O Si O Si O Si O O Si O O O O Si Si O Si O Si O Si O O O Si Si O O Si O O O Si O Si O Si Si Si O O O Si Si O O O Si O O O O O O O Si O O O O O O O O O Hf Hf O O O O O O O O Hf O O O O O O O Hf O O O O O O Hf Hf O O O O Hf O Hf Hf O O O Hf Hf O O O O Hf O O O Hf O Hf O O O Hf Hf Hf O Hf O Hf O Hf Hf Hf Hf O O Hf O O O V O O O V O Y O Y", "tags": "100000110010011000101101101111001010101110010001001100001110001000001010212211122222122112221212211112211111122111121221112122222222221111221111111111111111", "positions_angstrom": [[8.39, 9.485, 9.566], [5.124, 1.172, 6.169], [5.323, 3.706, 8.507], [8.865, 1.651, 5.872], [7.66, 2.62, 6.391], [10.136, 1.412, 6.842], [7.445, 1.524, 12.32], [3.563, 0.987, 10.074], [8.237, 4.099, 6.139], [4.528, 6.225, 8.513], [0.169, 8.717, 12.117], [8.641, 9.618, 7.999], [7.549, 8.554, 5.148], [3.378, 1.174, 12.991], [2.942, 2.487, 12.007], [0.167, 6.698, 8.533], [8.772, 8.165, 7.297], [3.753, 8.69, 8.974], [2.962, 10.096, 9.374], [9.89, 0.076, 7.721], [10.315, 4.312, 10.131], [4.899, 0.861, 12.563], [0.75, 8.021, 7.737], [9.764, 7.55, 11.485], [1.771, 9.131, 12.002], [2.434, 0.303, 8.033], [7.274, 8.746, 10.483], [8.176, 7.891, 11.513], [2.802, 2.435, 10.364], [3.244, 3.886, 9.743], [5.025, 7.752, 8.558], [9.002, 6.321, 5.329], [6.065, 1.817, 10.235], [10.246, 2.674, 7.871], [8.895, 2.09, 11.914], [6.013, 2.256, 8.704], [10.012, 1.31, 12.733], [3.163, 4.462, 7.11], [10.356, 2.786, 9.502], [1.017, 4.269, 12.604], [6.385, 9.852, 11.211], [3.552, 1.296, 5.789], [1.809, 5.321, 6.808], [2.276, 10.489, 12.821], [9.44, 5.14, 6.357], [1.423, 5.681, 8.361], [2.34, 0.419, 6.423], [10.233, 4.596, 11.728], [8.935, 7.883, 5.688], [7.305, 10.165, 7.275], [1.888, 9.535, 10.424], [9.002, 3.69, 12.324], [4.047, 4.688, 8.502], [1.264, 8.144, 6.188], [5.156, 1.198, 7.807], [0.493, 4.634, 6.087], [6.255, 7.841, 9.614], [6.162, 0.902, 11.577], [9.179, 1.998, 10.301], [9.471, 5.82, 7.835], [0.996, 1.225, 6.017], [10.416, 8.448, 5.284], [9.868, 6.107, 12.262], [2.024, 6.709, 5.941], [6.22, 2.295, 5.679], [6.49, 9.203, 6.226], [7.465, 2.416, 7.995], [5.609, 8.139, 7.082], [10.257, 7.189, 9.985], [2.268, 9.375, 5.901], [1.276, 2.168, 9.935], [5.518, 10.246, 5.492], [4.686, 5.616, 22.458], [6.141, 7.385, 16.71], [7.17, 10.865, 20.691], [8.645, 3.866, 22.078], [10.116, 7.453, 18.295], [9.113, 8.97, 17.268], [0.365, 4.156, 16.861], [1.92, 3.862, 20.692], [4.688, 9.114, 22.455], [7.167, 3.866, 20.695], [9.892, 3.874, 20.49], [4.688, 2.115, 22.455], [4.148, 9.159, 17.14], [6.055, 5.616, 20.985], [4.645, 10.867, 20.498], [3.0, 3.847, 16.743], [8.705, 5.993, 18.029], [1.92, 7.362, 20.694], [2.246, 2.11, 22.505], [9.94, 2.118, 22.444], [3.3, 1.92, 14.401], [0.807, 5.613, 20.977], [3.203, 1.684, 18.043], [7.5, 9.117, 22.506], [2.245, 5.61, 22.507], [0.864, 2.73, 14.932], [0.586, 9.153, 18.919], [5.738, 2.082, 18.776], [7.106, 2.03, 16.866], [0.81, 9.111, 20.975], [4.642, 7.368, 20.5], [5.864, 5.572, 18.723], [5.691, 9.055, 18.961], [0.719, 7.156, 16.755], [4.444, 3.786, 18.261], [0.502, 0.696, 16.583], [10.081, 1.179, 14.706], [0.81, 2.112, 20.974], [7.501, 2.114, 22.505], [7.267, 9.288, 15.232], [8.393, 1.803, 15.361], [9.99, 10.786, 18.301], [2.547, 3.8, 13.868], [2.246, 9.114, 22.506], [2.613, 7.907, 12.539], [7.169, 7.365, 20.696], [1.923, 10.863, 20.689], [2.03, 5.682, 17.076], [0.406, 2.23, 18.707], [7.981, 3.609, 17.828], [9.938, 5.618, 22.451], [9.719, 4.173, 18.466], [9.94, 9.114, 22.446], [8.646, 7.364, 22.079], [4.64, 3.871, 20.5], [9.893, 7.366, 20.49], [7.498, 5.615, 22.508], [3.391, 3.861, 22.084], [8.646, 10.864, 22.076], [6.057, 2.115, 20.984], [9.896, 10.866, 20.49], [3.392, 10.862, 22.082], [4.807, 8.765, 14.618], [7.102, 5.354, 16.905], [1.768, 5.461, 14.918], [4.668, 7.247, 18.243], [3.392, 7.361, 22.084], [6.058, 9.116, 20.983], [4.688, 10.804, 18.349], [0.66, 5.675, 18.897], [4.002, 4.987, 13.548], [1.591, 2.387, 16.931], [9.952, 9.649, 14.65], [3.59, 6.788, 16.492], [8.068, 4.762, 15.372], [8.86, 8.714, 15.517], [3.366, 5.579, 18.658], [5.798, 10.91, 16.605], [5.732, 3.774, 16.727], [5.594, 9.054, 16.004], [9.046, 7.154, 15.01], [3.433, 6.883, 14.235], [8.22, 0.944, 18.065], [10.023, 5.129, 14.717]]}, "run_times": ["melt and quench of 2 cells with the learned potential PET-MAD, 64 runs (156 atoms): 1,928 to 7,287 s each on 4 vCPUs (AMD EPYC, Intel Xeon).", "r²SCAN relaxation, 128 runs (156 atoms): 80 to 894 s each on 16 vCPUs (AMD EPYC, Intel Xeon).", "HSE06 single point, 4 runs (156 atoms): 507 to 569 s each on 16 vCPUs (AMD EPYC)."]}